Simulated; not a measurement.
{"fragment": "MoCl4", "formula": "MoCl4", "covered_by": "Si*, 12 in the cell, or 10.7 a nm²", "face": "Mo(110)", "about": "Part of a network of reactions for the thermal atomic layer deposition of Mo on itself. The slab was cut from the crystal at rev-vdW-DF2's lattice (a = 3.149 Å), and is 6.7 Å thick, with its lowest 50% of atoms held. In rev-vdW-DF2's tests of this slab with Cl, CO and an adatom, a finer k-mesh than the energies' moved an energy of adsorption by up to 0.03 eV (1.5%), a wider cell (where the site was the same) by 0.02 eV (0.8%), and more held layers by 0.02 eV (0.9%), where the percentages are of those energies' mean size. ", "method": "Plane-wave PAW DFT in our DFT code. rev-vdW-DF2 made the structures and vibrations, from starts that learned potentials proposed, and r²SCAN+rVV10, optB88-vdW and RPBE are single points on those structures. optB88-vdW is close kin to rev-vdW-DF2, so their agreement shows little. RPBE has no dispersion, so it binds large fragments too weakly, to the slab and to each other. A star marks what is adsorbed. Energies are electronic, with no zero-point energy unless they say so. PET-MAD ran with D3 dispersion. The slab is Mo64, with its lowest 32 atoms held, in a cell of 1.12 nm² by 25 Å, with a dipole correction. Its k-mesh is 2×2 shifted for structures and 3×3 for energies, which are extrapolated from a Gaussian smearing of 0.2 eV. Each energy had a search for lower electronic states. rev-vdW-DF2's also tested for a magnet, and the other methods have spin only where it found one. In a bond or a structure the slab's atoms are marked (s) and the layer's (l), and z is from the slab's highest atom under the layer alone. Atoms count as bonded within 1.22 times the sum of their covalent radii plus 0.1 Å, and hollows of different stacking aren't told apart. Wavenumbers are with the slab held still, so by the reduced mass the stretch of a bond to one of its atoms is too low, by up to about half where that atom is much the lighter. The layer is held still too, so the stretch of a heavy atom's bond to one of its light atoms can be several times too low. The layer serves as the surface. Its atoms stay near their places in the lowest arrangement found in which all touch the slab, and none of the slab's moves by over about 1.8 Å. Each energy is taken against that layer alone. Whatever the equation names is added to the whole layer. Whether such a layer would form, or last at a process's temperature, isn't tested here.", "the_layer_alone_in_rev-vdW-DF2": {"copies_by_their_bonds": {"Si to 4 Mo": 8, "Si to 3 Mo": 4}, "contacts_of_bonding_length_between_copies": {"Si–Si": 12}}, "known_errors": ["Against 9 binding energies of H, O and small molecules on Ru, Rh and Ir, derived from measurements, the mean absolute error was 0.33 eV (29% of the mean size) in rev-vdW-DF2, 0.49 (43%) in r²SCAN+rVV10, 0.33 (29%) in optB88-vdW and 0.29 (25%) in RPBE. In rev-vdW-DF2, all of them were too strong. RPBE's error is mostly that of NH₃ and two alkanes, which it binds too weakly or not at all. In rev-vdW-DF2, 7 differences between them of over 0.2 eV (0.61 on average) were 25% off, and 100% had the right sign. So rev-vdW-DF2 missed our pass mark (0.2 eV and 25%, with differences under 50% off and 85% right in sign). Trends between faces are barely tested. No measured case had a halogen, a precursor or a large ligand, or was on Mo or a compound.", "In all 26 whole reactions that were checked against tabulated enthalpies (of metal halides, carbonyls and RuO₄), all four methods put the way from the gaseous precursor to the film too far uphill, by a mean 1.6 to 1.9 eV a molecule (47% to 57% of the mean size). Their spread doesn't show this error, and how it's shared among the steps is unknown.", "That check is of clean faces. Among spectators only two values were checked, water's binding among O on Ru and CO's barrier to burning among O on Rh (with 0.44 of a layer, against the measured 0.5), and the mean absolute error was 0.18 eV (20% of the mean size) in rev-vdW-DF2, 0.33 (37%) in r²SCAN+rVV10, 0.18 (21%) in optB88-vdW and 0.27 (30%) in RPBE. These are too few for a pass.", "A lower arrangement may exist. A fragment that is no step's reactant has seldom had such a start.", "Of 161 random states and tops on covered faces, a search twice as long from another seed found one lower by over 0.1 eV for 29 (18%), by 1.12 eV at most, and only a higher one for 25. It found one for 1 of the 2 that had none.", "In 14 random cases with no spin in the narrower cells, VASP's r²SCAN+rVV10 gave the saddles' heights over their two ends within 0.008 eV of this program's on average (1.0% of their mean size), and 0.04 eV at worst."], "search": "The learned potential PET-MAD relaxed 112 starts, and then 96 changes to the lowest. The starts brought the free molecule down onto the layer, and as that could bond its centre to the surface, 72 more were docked. Another learned potential relaxed the lowest again, with more starts. DFT relaxed 6 of the proposed structures.", "reaction": "MoCl4(g) → MoCl4*", "its_energy_eV": {"covered": {"rev-vdW-DF2": -2.33, "r²SCAN+rVV10": -2.47, "optB88-vdW": -2.25, "RPBE": -0.78, "range": "1.69 eV, 86% of their mean size (0.22 eV without RPBE)", "signs": "agree"}, "clean": {"rev-vdW-DF2": -5.74, "r²SCAN+rVV10": -5.91, "optB88-vdW": -5.64, "RPBE": -3.59}}, "rise_from_the_clean_face_eV": {"rev-vdW-DF2": 3.42, "r²SCAN+rVV10": 3.44, "optB88-vdW": 3.39, "RPBE": 2.81, "range": "0.63 eV, 19% of their mean size (0.05 eV without RPBE)", "signs": "agree"}, "in_rev-vdW-DF2": {"bonded": "Mo to 3 Si; Cl to 1 Si (×2)", "bonded_on_the_clean_face": "Mo to 4 Mo; Cl to 1 Mo (×2); Cl to 3 Mo (×2)", "bonds_to_the_slab_Å": {"Mo1–Si(l)": [2.51, 2.58, 2.58], "Cl2–Si(l)": [2.28], "Cl5–Si(l)": [2.28]}, "own_bonds_Å": {"Mo1–Cl2": 2.5, "Mo1–Cl3": 2.29, "Mo1–Cl4": 2.32, "Mo1–Cl5": 2.5}, "bader_charge_e": -1.04, "bader_charges_e": {"Mo1": 1.14, "Cl2": -0.6, "Cl3": -0.46, "Cl4": -0.52, "Cl5": -0.6}, "work_function_eV": {"the_layer_alone": 5.19, "with_it": 5.47}, "moment_of_the_cell_μB": 0.87, "structure_Å": "Mo1 0.00 0.00 3.75; Cl2 -1.40 -2.05 4.02; Cl3 1.23 -0.88 5.47; Cl4 -1.87 1.35 3.98; Cl5 1.50 1.98 4.01; Si(l) 0.95 1.48 1.86; Si(l) 1.49 -1.05 2.02; Si(l) -1.08 -1.38 1.86"}, "doubts": ["Some of these results are doubtful; see the notes after them."], "notes_on_the_results": {"doubts": ["In rev-vdW-DF2 4 of 5 starts of MoCl4* on the clean face didn't stay as they were. The lowest of those became MoCl2* + 2 Cl*, 0.98 eV below the given state, which may be short-lived.", "On PET-MAD 63 of 64 starts of MoCl4* on the clean face broke up, so it may split as it lands. Its state is only the lowest that stayed whole."]}, "run_times": ["a search for a fragment's layers with the learned potential PET-MAD (89 atoms): 1,412 s on 16 vCPUs (AMD EPYC).", "anneals by molecular dynamics, and relaxations with a learned potential, and not DFT (76 atoms): 113 s on one shared H100.", "relaxations with a learned potential, and not DFT, 2 runs (76 to 81 atoms): 1 to 44 s each on one shared H100.", "rev-vdW-DF2 relaxation of a slab in our DFT code, 11 runs (76 to 81 atoms): 47 to 736 s each on 16 vCPUs (AMD EPYC, Intel Xeon).", "rev-vdW-DF2 single point on a slab in our DFT code, with a search for lower electronic states, 5 runs (76 to 81 atoms): 22 to 604 s each on 16 vCPUs (AMD EPYC).", "a search for a fragment's poses with the learned potential PET-MAD (81 atoms): 683 s on 16 vCPUs (AMD EPYC).", "r²SCAN+rVV10 single point on a slab in our DFT code, with a search for lower electronic states, 2 runs (76 to 81 atoms): 166 to 950 s each on 16 vCPUs (AMD EPYC, Intel Xeon).", "optB88-vdW single point on a slab in our DFT code, with a search for lower electronic states, 2 runs (76 to 81 atoms): 41 to 261 s each on 16 vCPUs (AMD EPYC).", "RPBE single point on a slab in our DFT code, with a search for lower electronic states, 2 runs (76 to 81 atoms): 73 to 426 s each on 16 vCPUs (Intel Xeon).", "rev-vdW-DF2 force constants of an adsorbate by finite differences in our DFT code (81 atoms): 2,253 s on 16 vCPUs (Intel Xeon)."]}